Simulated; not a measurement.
{"formula": "CaLaAsSe", "space_group": "R3m", "property": "band gap under pressure", "method": {"name": "r²SCAN+rVV10, from cells of slightly less and more volume with the shape and atoms relaxed, at 0 K", "program": "dft", "known_error": "In our tests of r²SCAN on nine mostly stiff crystals without moments, the gap's dE/d ln V was on average 1.0 eV from the measured one and its dE/dP 7 meV per GPa, though a soft crystal's error per GPa can be many times that."}, "caution": "The crystal's structure or ground state is in some doubt; see the notes after the results.", "values": {"gap_slope_with_pressure_meV_per_GPa": -43.9, "gap_slope_with_log_volume_eV": 2.56, "least_direct_gap_slope_with_log_volume_eV": 2.22, "hydrostatic_bulk_modulus_GPa": 58.2}, "structure": {"cell": {"a": 4.316, "c": 20.843}, "sites": [["Ca", "3a", 0, 0, 0], ["La", "3a", 0, 0, 0.4926], ["As", "3a", 0, 0, 0.7477], ["Se", "3a", 0, 0, 0.2493]], "relaxed_in": "r²SCAN+rVV10", "starting_structure": "a calculated one from the Alexandria database"}, "ground_state": {"method": "r²SCAN+rVV10", "program": "dft", "energy_above_hull_meV_per_atom": 67, "band_gap_eV": 1.04, "magnetic_order": "none"}, "notes_on_the_results": {"notes": ["With 2% less and more volume (steps of 0.02 in ln V), and the shape and atoms relaxed, the pressure changes by +1.21 and −1.12 GPa, which is a bulk modulus of 58.2 GPa. Each 1% of volume changes a by 0.31% and c by 0.37%.", "The r²SCAN+rVV10 gap changes by −52 meV when squeezed and by +50 meV when stretched, so dE/d ln V is 2.56 eV and dE/dP is −43.9 meV per GPa.", "The least direct gap changes by −45 meV when squeezed and by +44 meV when stretched, so its dE/d ln V is 2.22 eV and its dE/dP is −38.2 meV per GPa.", "The remaining notes are on the crystal's structure and ground state.", "At its size, the gap in r²SCAN+rVV10 is typically 20 to 40% too narrow, by our tests, and can be under half the real one."]}, "run_times": {"this_property": ["r²SCAN+rVV10 relaxation in a fixed cell, 5 runs (4 atoms, 392 k-points): from 11 s (1 step) to 26 s (4 steps) on 4 vCPUs (AMD EPYC), summing to 89 s.", "r²SCAN+rVV10 single point with band energies, 3 runs (4 atoms, bands at 39 k-points): from 8 s (196 k-points) to 9 s (108 k-points) on 4 vCPUs (AMD EPYC), summing to 25 s.", "Together these used 7.6 vCPU-minutes."]}}